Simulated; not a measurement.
{"formula": "LaNiSb", "space_group": "F-43m", "property": "Mössbauer parameters", "of": {"nucleus": "121Sb"}, "method": {"name": "r²SCAN", "program": "dft", "known_error": "In our tests its isomer shifts missed 16 measured ones by 0.5 mm/s on average, and its quadrupole couplings missed 83 measured ones of various elements, three of them Sb's, by 10% in the median."}, "notes": ["The parameters are for atoms at rest. Velocities are for the γ ray of 37.13 keV.", "The isomer shift is against InSb, from the density at the nucleus by a straight line that is fitted to the measured shifts of 16 sites. In our tests that line put InSb itself at +0.47 mm/s, and not at zero. How well it ranks similar crystals hasn't been tested.", "The values leave out spin–orbit coupling."], "caution": "The crystal's structure or ground state is in some doubt; see the notes after the results.", "structure": {"cell": {"a": 6.603}, "sites": [["La", "4a", 0, 0, 0], ["Ni", "4c", 0.25, 0.25, 0.25], ["Sb", "4b", 0.5, 0.5, 0.5]], "relaxed_in": "r²SCAN", "starting_structure": "a calculated one from the Open Quantum Materials Database"}, "values": {"sites": {"Sb": {"isomer_shift_mm_per_s": 1.24, "quadrupole_coupling_mm_per_s": 0}}}, "ground_state": {"method": "r²SCAN", "program": "dft", "energy_above_hull_meV_per_atom": 88, "magnetic_order": "none"}, "notes_on_the_results": {"notes": ["By Löwdin's projections, Sb's valence shell holds 1.53 s and 3.74 p electrons. These counts move charge from anions to cations, so they compare only between sites with like neighbours, and to about 0.03 electron. In a few test crystals an s electron was worth about −19 mm/s of shift, and a p electron +1.", "The remaining notes are on the crystal's structure and ground state.", "Another structure of this formula, one from the Materials Project in space group P6_3/mmc, lies 33 meV per atom below the crystal.", "Without spin–orbit coupling, a narrow gap in r²SCAN of a compound of Sb, Te, Hg or Tl can be too wide as well as too narrow."]}, "run_times": {"this_property": ["r²SCAN single point with electric field gradients (3 atoms, 8×8×8 k-mesh): 6 s on 4 vCPUs (AMD EPYC).", "r²SCAN single point (3 atoms, 8×8×8 k-mesh): 5 s on 4 vCPUs (AMD EPYC).", "Together these used 44 vCPU-seconds."]}}